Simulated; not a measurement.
{"material": "amorphous Sb₂₄Ga₈Te₆₈", "family": "chalcogenide glasses", "design": {"Ge": 0, "As": 0, "Sb": 24, "Si": 0, "Ga": 8, "chalcogens": {"Te": 100}}, "nominal_atomic_percent": {"Sb": 24, "Ga": 8, "Te": 68.0}, "method": "A learned potential (a NEP fitted to r²SCAN-D3) cooled 16 melts of about 400 atoms from 1400 K at 0.5 K/ps in LAMMPS. The melts were cooled under 0.1 GPa, which was then released. The densities and neighbours are the potential's, at 300 K, over the 16 that stayed amorphous. The mean coordination counts an atom's neighbours, which lie within 1.18 times the sum of the covalent radii. The neighbours are counted in the same way. The rest are means over small cells, which the potential quenched faster. r²SCAN-D3 in the DFT code relaxed the atoms without spin, in a cell whose volume the potential had set, and HSE06 was run on the result. A gap lies between a cell's highest filled and lowest empty levels at Γ. The gap without tail states leaves about four orbitals per hundred atoms out of each band. The formation energy is from the elements' crystals, with no correction. The quench is many orders of magnitude faster than any real melt's, and the glass has no hydrogen or pores, so a deposited film may be denser or lighter. This composition may crystallise or unmix when it is really melted. In tests r²SCAN-D3 lowered the potential's resting cells by 20 to 75 meV/atom, so the potential's structures are approximate. No glass with Sb and without Ge was compared with measurements. In such selenides this potential has given Sb four Se at 2.72 Å, where measured Ge–Ga–Sb–Se glasses have three at 2.58 Å, so this network may be its artefact.", "check_against_measurements": {"summary": "This method's density was compared with 44 bulk chalcogenide glasses. It was 5% low on average and 12% low at worst, and a change between any two was off by 4.4% (root mean square). Between like glasses of one series it did no better than keeping the volume of an atom constant. The error follows the composition, for a reason that is unchecked. Ge–As–Se glasses with at most 25% Ge and at least 60% Se were 6 to 10% too light and GeS₂ 12%, while selenides with 33 to 40% Ge were within 2%, glasses with Ga within about 3%, and tellurides 0 to 5% too light. The number density is the same quantity over the known mean mass, so it has the same errors. No deposited film was compared, and nor was any gap, formation energy or coordination number.", "properties": {"density": {"bar": "met", "least_change_taken_as_resolved": "13%"}, "number density": {"bar": "met", "least_change_taken_as_resolved": "13%"}}}, "density_g_per_cm3": {"mean": 5.858, "standard_error": 0.005}, "atoms_per_nm3": {"mean": 29.02, "standard_error": 0.023}, "mean_coordination": {"mean": 3.014, "standard_error": 0.013}, "formation_energy_ev_per_atom": {"mean": -0.051, "standard_error": 0.007}, "r2scan_gap_ev": {"mean": 0.383, "standard_error": 0.078}, "r2scan_gap_without_tail_states_ev": {"mean": 0.986, "standard_error": 0.035}, "hse06_gap_ev": {"mean": 0.569, "standard_error": 0.109}, "hse06_gap_without_tail_states_ev": {"mean": 1.275, "standard_error": 0.038}, "each_glass_density_g_per_cm3": [5.891, 5.872, 5.857, 5.823, 5.874, 5.853, 5.872, 5.873, 5.847, 5.86, 5.855, 5.827, 5.876, 5.866, 5.851, 5.836], "neighbours": {"Ga": {"Sb": {"number": 0.002, "distance_angstrom": 2.692}, "Te": {"number": 3.998, "distance_angstrom": 2.658}}, "Sb": {"Ga": {"number": 0.001, "distance_angstrom": 2.692}, "Sb": {"number": 0.053, "distance_angstrom": 3.032}, "Te": {"number": 3.917, "distance_angstrom": 2.985}}, "Te": {"Ga": {"number": 0.47, "distance_angstrom": 2.658}, "Sb": {"number": 1.383, "distance_angstrom": 2.985}, "Te": {"number": 0.707, "distance_angstrom": 2.956}}}, "small_cells": {"asked": 6, "relaxed": 6, "with_hse06": 6, "whose_relaxation_ended_early": 0, "with_crystalline_order": 0}, "run_times": ["a learned potential's quench at 0.5 K/ps in LAMMPS, 4 melts to a run, 4 runs (400 atoms): 4,505 to 4,630 s each on 4 vCPUs (AMD EPYC).", "a learned potential's quench of 6 small cells in LAMMPS (81 atoms): 193 s on 4 vCPUs (AMD EPYC).", "r²SCAN-D3 relaxation, 6 runs (81 to 82 atoms): 208 to 660 s each on 16 vCPUs (AMD EPYC).", "r²SCAN-D3 single point, 6 runs (81 to 82 atoms): 9 to 23 s each on 16 vCPUs (AMD EPYC, Intel Xeon).", "HSE06 single point, 6 runs (81 to 82 atoms): 34 to 90 s each on 16 vCPUs (AMD EPYC, Intel Xeon)."]}